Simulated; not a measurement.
{"fragment": "Rh(cyclo[CCH2CH2CHCHCH2CH2CH])", "formula": "RhC8H11", "covered_by": "O*, 16 in the cell, or 15.0 a nm²", "face": "Rh(211)", "about": "Part of a network of reactions for the thermal atomic layer deposition of Rh on itself. The slab was cut from the crystal at rev-vdW-DF2's lattice (a = 3.811 Å), and is 8.4 Å thick, with its lowest 50% of atoms held. It has (111) terraces three atoms wide, between (100) steps. In rev-vdW-DF2's tests of this slab with Cl, CO and an adatom, a finer k-mesh than the energies' moved an energy of adsorption by up to 0.02 eV (1.3%), a wider cell (where the site was the same) by 0.006 eV (0.4%), and more held layers by 0.03 eV (1.7%), where the percentages are of those energies' mean size. The clean slab has no moment in rev-vdW-DF2, but r²SCAN+rVV10 has a magnetic state that is 2 meV an atom lower, which isn't used.", "method": "Plane-wave PAW DFT in our DFT code. rev-vdW-DF2 made the structures and vibrations, from starts that learned potentials proposed, and r²SCAN+rVV10, optB88-vdW and RPBE are single points on those structures. optB88-vdW is close kin to rev-vdW-DF2, so their agreement shows little. RPBE has no dispersion, so it binds large fragments too weakly, to the slab and to each other. A star marks what is adsorbed. Energies are electronic, with no zero-point energy unless they say so. PET-MAD ran with D3 dispersion. The slab is Rh72, with its lowest 36 atoms held, in a cell of 1.07 nm² by 27.5 Å, with a dipole correction. Its k-mesh is 2×2 shifted for structures and 3×3 for energies, which are extrapolated from a Gaussian smearing of 0.2 eV. Each energy had a search for lower electronic states. rev-vdW-DF2's also tested for a magnet, and the other methods have spin only where it found one. In a bond or a structure the slab's atoms are marked (s) and the layer's (l), and z is from the slab's highest atom under the layer alone. Atoms count as bonded within 1.22 times the sum of their covalent radii plus 0.1 Å, and hollows of different stacking aren't told apart. Wavenumbers are with the slab held still, so by the reduced mass the stretch of a bond to one of its atoms is too low, by up to about half where that atom is much the lighter. The layer is held still too, so the stretch of a heavy atom's bond to one of its light atoms can be several times too low. The layer's copies are spectators, and whatever the equation names is added to them. Every structure has that same count, which stay whole on the slab but are arranged anew, and its energy is taken against the layer alone, as its own search arranged it, which needn't be the lowest way. What is added can squeeze the spectators into the rest of a small cell, which can cost more than on a wide face at this coverage. Only a metal atom that is added, bare or in a complex, may bond to spectators, and not if one of its ligands is their like. Any other bond to one counts as another species, and so as another step. Whether such a layer would form, or last at a process's temperature, isn't tested here.", "the_layer_alone_in_rev-vdW-DF2": {"copies_by_their_bonds": {"O to 3 Rh": 10, "O to 2 Rh": 4, "O to 4 Rh": 2}}, "known_errors": ["Against 9 binding energies of H, O and small molecules on Ru, Rh and Ir, derived from measurements, the mean absolute error was 0.33 eV (29% of the mean size) in rev-vdW-DF2, 0.49 (43%) in r²SCAN+rVV10, 0.33 (29%) in optB88-vdW and 0.29 (25%) in RPBE. In rev-vdW-DF2, all of them were too strong. RPBE's error is mostly that of NH₃ and two alkanes, which it binds too weakly or not at all. In rev-vdW-DF2, 7 differences between them of over 0.2 eV (0.61 on average) were 25% off, and 100% had the right sign. So rev-vdW-DF2 missed our pass mark (0.2 eV and 25%, with differences under 50% off and 85% right in sign). Trends between faces are barely tested. No measured case had a halogen, a precursor or a large ligand, or was on Mo or a compound.", "In all 26 whole reactions that were checked against tabulated enthalpies (of metal halides, carbonyls and RuO₄), all four methods put the way from the gaseous precursor to the film too far uphill, by a mean 1.6 to 1.9 eV a molecule (47% to 57% of the mean size). Their spread doesn't show this error, and how it's shared among the steps is unknown.", "That check is of clean faces. Among spectators only two values were checked, water's binding among O on Ru and CO's barrier to burning among O on Rh (with 0.44 of a layer, against the measured 0.5), and the mean absolute error was 0.18 eV (20% of the mean size) in rev-vdW-DF2, 0.33 (37%) in r²SCAN+rVV10, 0.18 (21%) in optB88-vdW and 0.27 (30%) in RPBE. These are too few for a pass.", "A lower arrangement may exist. A fragment that is no step's reactant has seldom had such a start.", "Of 161 random states and tops on covered faces, a search twice as long from another seed found one lower by over 0.1 eV for 29 (18%), by 1.12 eV at most, and only a higher one for 25. It found one for 1 of the 2 that had none.", "In 14 random cases with no spin in the narrower cells, VASP's r²SCAN+rVV10 gave the saddles' heights over their two ends within 0.008 eV of this program's on average (1.0% of their mean size), and 0.04 eV at worst."], "search": "The learned potential PET-MAD relaxed 124 starts, and then 64 changes to the lowest. One more had DFT's state on the clean face, held while the spectators settled. Some were set aside, as two spectators came within bonding distance (46 starts); it bonded to a spectator (20 starts); one of the slab's atoms left its site (11 starts); it broke up (1 start). Another learned potential relaxed the lowest again. DFT relaxed 6 of the proposed structures.", "reaction": "Rh(solid) + 8 CH4(g) → Rh(cyclo[CCH2CH2CHCHCH2CH2CH])* + 10.5 H2(g)", "its_energy_eV": {"covered": {"rev-vdW-DF2": 7.54, "r²SCAN+rVV10": 8.28, "optB88-vdW": 7.3, "RPBE": 9.73, "range": "2.43 eV, 30% of their mean size (0.98 eV without RPBE)", "signs": "agree"}, "clean": {"rev-vdW-DF2": 6.0, "r²SCAN+rVV10": 6.66, "optB88-vdW": 6.0, "RPBE": 8.69}}, "rise_from_the_clean_face_eV": {"rev-vdW-DF2": 1.53, "r²SCAN+rVV10": 1.62, "optB88-vdW": 1.3, "RPBE": 1.04, "range": "0.58 eV, 42% of their mean size (0.32 eV without RPBE)", "signs": "agree"}, "in_rev-vdW-DF2": {"bonded": "Rh to 2 Rh; C to 1 Rh; Rh to a spectator's O (×2)", "bonded_on_the_clean_face": "Rh to 5 Rh; C to 1 Rh", "bonds_to_the_slab_Å": {"Rh1–Rh(s)": [2.63, 3.04], "C2–Rh(s)": [2.07]}, "own_bonds_Å": {"Rh1–C2": 2.03, "Rh1–C3": 2.13, "C2–C3": 1.42, "C3–C5": 1.52, "C5–C8": 1.54, "Rh1–C11": 2.11, "C8–C11": 1.52, "Rh1–C13": 2.13, "C11–C13": 1.42, "C13–C15": 1.52, "C2–C18": 1.51, "C15–C18": 1.55}, "bader_charge_e": 0.87, "bader_charges_e": {"Rh1": 0.74, "C2": -0.14, "C3": -0.09, "C5": 0.06, "C8": 0.05, "C11": -0.09, "C13": -0.07, "C15": 0.05, "C18": 0.05}, "work_function_eV": {"the_layer_alone": 6.7, "with_it": 4.96}, "wavenumbers_cm-1": "45 81 89 132 143 174 186 201 265 294 347 379 391 467 499 539 588 672 683 770 784 800 855 858 865 884 965 971 981 988 1050 1064 1144 1163 1171 1201 1212 1251 1280 1281 1310 1318 1354 1390 1420 1423 1437 1454 1462 2903 2933 2953 2958 2972 2994 2999 3014 3017 3030 3035", "to_the_nearest_spectators_Å": ["Rh1–O(l) 2.00", "Rh1–O(l) 2.12", "H19–O(l) 2.40"], "structure_Å": "Rh1 0.00 0.00 1.78; C2 0.63 -1.88 2.18; C3 1.61 -1.02 2.72; H4 2.51 -0.82 2.14; C5 1.68 -0.75 4.22; H6 1.36 -1.65 4.78; H7 2.73 -0.57 4.51; C8 0.83 0.48 4.60; H9 1.44 1.38 4.47; H10 0.54 0.45 5.67; C11 -0.42 0.65 3.75; H12 -0.78 1.68 3.66; C13 -1.32 -0.38 3.40; H14 -2.32 -0.08 3.05; C15 -1.20 -1.81 3.91; H16 -0.77 -1.80 4.92; H17 -2.21 -2.25 4.00; C18 -0.37 -2.71 2.96; H19 -1.05 -3.21 2.26; H20 0.17 -3.50 3.51; Rh(s) -1.05 -0.85 -0.48; Rh(s) 0.89 -2.45 0.21; O(l) -1.30 0.87 0.53; O(l) 0.91 -0.34 -0.11; O(l) -0.08 -4.14 0.27"}, "doubts": ["Some of these results are doubtful; see the notes after them."], "notes_on_the_results": {"doubts": ["Rh(cyclo[CCH2CH2CHCHCH2CH2CH])*, with the layer, moves an atom of the slab by about 0.97 Å, so it doesn't simply lie on the face as that was cut."]}, "run_times": ["a search for a fragment's layers with the learned potential PET-MAD (97 atoms): 5,657 s on 16 vCPUs (AMD EPYC).", "anneals by molecular dynamics, and relaxations with a learned potential, and not DFT (88 atoms): 49 s on one shared H100.", "relaxations with a learned potential, and not DFT, 2 runs (88 to 108 atoms): 1 to 2 s each on one shared H100.", "rev-vdW-DF2 relaxation of a slab in our DFT code, 11 runs (88 to 108 atoms): 73 to 781 s each on 16 vCPUs (AMD EPYC, Intel Xeon).", "rev-vdW-DF2 single point on a slab in our DFT code, with a search for lower electronic states, 4 runs (88 to 108 atoms): 38 to 1,147 s each on 16 vCPUs (AMD EPYC, Intel Xeon).", "a search for a fragment's poses with the learned potential PET-MAD (92 atoms): 701 s on 16 vCPUs (AMD EPYC).", "a search for a fragment's poses among spectators with the learned potential PET-MAD (108 atoms): 780 s on 16 vCPUs (AMD EPYC).", "a search for spectators' places around a held fragment with the learned potential PET-MAD (108 atoms): 351 s on 16 vCPUs (AMD EPYC).", "r²SCAN+rVV10 single point on a slab in our DFT code, with a search for lower electronic states, 2 runs (88 to 108 atoms): 198 to 329 s each on 16 vCPUs (AMD EPYC, Intel Xeon).", "optB88-vdW single point on a slab in our DFT code, with a search for lower electronic states, 2 runs (88 to 108 atoms): 54 to 87 s each on 16 vCPUs (AMD EPYC).", "RPBE single point on a slab in our DFT code, with a search for lower electronic states, 2 runs (88 to 108 atoms): 39 to 54 s each on 16 vCPUs (AMD EPYC).", "rev-vdW-DF2 force constants of an adsorbate by finite differences in our DFT code, 4 runs (108 atoms): 524 to 2,049 s each on 16 vCPUs (AMD EPYC, Intel Xeon)."]}